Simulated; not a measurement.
{"formula": "Ta4Rh5Sb5", "space_group": "I-4", "property": "band gap", "method": {"name": "HSE06, without phonons or spin–orbit coupling, but for the values that name the coupling", "program": "dft"}, "notes": ["HSE06's band edges were sought on its k-mesh, at points where the ground state's bands lie at or near their edges, and where its own levels pointed to a narrower gap. So a place that symmetry doesn't fix is usually taken from those bands, and is only rough.", "The change that spin–orbit coupling makes to the gap is from HSE06 made self-consistent with it.", "Coordinates of k are in the reciprocal axes of the conventional cell."], "values": {"band_gap_eV": 1.58, "gap_type": "indirect", "valence_top_at": "zone-boundary point k = (0.5, 0, 0.5)", "conduction_bottom_at": "zone-boundary point k = (0.5, 0.5, 0)", "least_direct_gap_eV": 1.99, "least_direct_gap_at": "near k = (0.41, 0.57, 0)", "band_gap_with_spin_orbit_eV": 1.51, "least_direct_gap_with_spin_orbit_eV": 1.85}, "structure": {"cell": {"a": 9.673, "c": 6.176}, "sites": [["Ta", "8g", 0.0981, 0.1995, 0.2538], ["Rh", "2a", 0, 0, 0], ["Rh", "8g", 0.1082, 0.7142, 0.4778], ["Sb", "2c", 0, 0.5, 0.25], ["Sb", "8g", 0.0898, 0.2154, 0.7573]], "relaxed_in": "r²SCAN", "starting_structure": "a calculated one from the Open Quantum Materials Database"}, "ground_state": {"method": "r²SCAN", "program": "dft", "energy_above_hull_meV_per_atom": 0, "band_gap_eV": 1.17, "band_gap_with_spin_orbit_eV": 1.14, "magnetic_order": "none"}, "notes_on_the_results": {"on_the_method": {"known_error": "In our tests on 13 compounds of Ru, Rh or Os without moments, to which it gave under 2.3 eV, HSE06's gap was always wider than the measured one, by 0.35 eV on average."}}, "run_times": {"this_property": ["HSE06 single point with band energies, 2 runs (14 atoms): 59 s (3×3×3 k-mesh, bands at 3 k-points) and 1.9 min (81 k-points, bands at 6 k-points) on 16 vCPUs (AMD EPYC).", "HSE06+SOC single point with band energies (14 atoms, 3×3×3 k-mesh, bands at 3 k-points): 4.3 min on 32 vCPUs (AMD EPYC).", "Together these used 3.1 vCPU-hours."]}}